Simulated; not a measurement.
{"formula": "YBiTe", "space_group": "P4/nmm", "property": "relaxed structure and formation energy", "method": {"name": "r²SCAN+rVV10", "program": "our DFT code"}, "notes": ["A learned potential took the relaxation's first steps, and DFT finished it. No distortion of lower symmetry was looked for, except any that an order of spins or orbitals brings, so the crystal may be unstable against one.", "The hull is built from a list of measured and predicted phases of these elements, in the same method. Most of those were relaxed by a learned potential and then loosely by DFT, which in a few left the potential's cell as it was.", "In our tests the cohesive energies of 22 transition metals missed by 0.4 eV per atom on average, and a compound carries its elements' errors in proportion.", "Without spin–orbit coupling, which lowers free atoms of Tl, Pb, Bi and Po, the cohesive energy is too high.", "The formation energy is relative to hcp Y (ferromagnetic in r²SCAN+rVV10, unlike the real metal; the moments lower that metal by about 40 meV per Y atom), rhombohedral Bi and trigonal Te.", "Our list of phases has no other structure of this formula, so none was compared."], "structure": {"origin_choice": 2, "cell": {"a": 4.36, "c": 9.325}, "sites": [["Y", "2c", 0.25, 0.25, 0.2846], ["Bi", "2a", 0.75, 0.25, 0], ["Te", "2c", 0.25, 0.25, 0.6248]], "relaxed_in": "r²SCAN+rVV10", "before_relaxation": {"source": "a calculated one from the Alexandria database", "space_group": "P4/nmm", "origin_choice": 2, "cell": {"a": 4.401, "c": 9.381}, "sites": [["Y", "2c", 0.25, 0.25, 0.2854], ["Bi", "2a", 0.75, 0.25, 0], ["Te", "2c", 0.25, 0.25, 0.6241]]}}, "values": {"formation_energy_eV_per_atom": -1.203, "energy_above_hull_meV_per_atom": 0, "cohesive_energy_eV_per_atom": 4.33, "band_gap_eV": 0.0, "states_at_fermi_level_per_eV_per_atom": null, "unenhanced_sommerfeld_coefficient_mJ_per_K2_per_mol_of_atoms": null, "density_g_per_cm3": 7.97, "volume_Å3_per_atom": 29.54, "magnetic_order": "none", "formation_energy_with_spin_orbit_eV_per_atom": -1.186, "band_gap_with_spin_orbit_eV": 0.0, "states_at_fermi_level_with_spin_orbit_per_eV_per_atom": null, "dimensions_of_bonding": 3, "is_polar": false, "nearest_neighbours_Å": {"Bi–Bi": 3.08, "Y–Te": 3.17}, "neighbours": {"Y": "5 Te (1 at 3.17 and 4 at 3.20 Å) and 4 Bi at 3.43 Å", "Bi": "4 Bi at 3.08 Å and 4 Y at 3.43 Å", "Te": "5 Y (1 at 3.17 and 4 at 3.20 Å) [TeY₅ square pyramid]"}, "lowest_mixture_of_other_formulas": [{"formula": "Y2Te3", "space_group": "Fddd", "share_of_atoms": 0.556, "formation_energy_eV_per_atom": -1.685, "structure_is_from": "the Materials Project"}, {"formula": "YBi", "space_group": "Fm-3m", "share_of_atoms": 0.222, "formation_energy_eV_per_atom": -1.141, "structure_is_from": "the Materials Project"}, {"formula": "Bi", "share_of_atoms": 0.222}], "energy_above_that_mixture_meV_per_atom": -13}, "notes_on_the_results": {"notes": ["The values with spin–orbit coupling rest on a further run, with no atom moved. All the others leave it out. In our tests on six compounds, our DFT code and VASP differed by 0.01 eV per atom on average in the coupling's effect on the formation energy. Its states at the Fermi level have no value with spin–orbit coupling, since the further runs, on their own k-points, don't agree well enough with the ground state.", "Through its 5 Te, Y shares edges with 8 Y, and corners with 4 Y (Y–Te–Y 149°). That count leaves out Bi.", "The relaxed crystal is itself among the listed phases, one from Alexandria.", "No lower state came from starting with parallel spins.", "It has no gap, as the valence and conduction bands overlap, by at least 0.38 eV.", "With spin–orbit coupling it has no gap, as the valence and conduction bands touch. Without it there is none, as they overlap by at least 0.38 eV.", "No value is given for the states at the Fermi level or the Sommerfeld coefficient, since the k-mesh may be too coarse for them."], "on_the_method": {"known_error": "On compounds with a large volume per atom in our tests, it missed measured formation enthalpies by 0.06 eV per atom and volumes by 1.7% on average. Its competing phases and elements may have used any of our builds. Put on one zero, their energies agreed within 0.13 meV per atom in nine of ten, but about one magnetic run in fifty ended in another state."}}, "run_times": {"relaxation_and_ground_state": ["The learned potential PET-MAD, first guess at the structure, which DFT may not use (6 atoms): 17 s on 4 vCPUs (AMD EPYC).", "Our DFT code, r²SCAN+rVV10 single point, 5 runs (6 atoms): from 6 s (192 k-points, light settings) to 12 s (486 k-points) on 4 vCPUs (AMD EPYC), summing to 45 s.", "Our DFT code, r²SCAN+rVV10 relaxation (6 atoms, 196 k-points, 5 steps): 14 s on 4 vCPUs (AMD EPYC).", "Our DFT code, r²SCAN+rVV10 single point with band energies, 2 runs (6 atoms, 294 k-points): 6 s (bands at 128 k-points) and 13 s (bands at 417 k-points) on 16 vCPUs (AMD EPYC).", "Our DFT code, r²SCAN+rVV10 single point with band energies, 2 runs (6 atoms, 294 k-points): 11 s (bands at 39 k-points) and 11 s (bands at 32 k-points) on 4 vCPUs (AMD EPYC).", "Our DFT code, r²SCAN+rVV10 single point with density of states (6 atoms, 128 k-points, 1,024-point k-mesh for the density of states): 16 s on 4 vCPUs (AMD EPYC).", "Our DFT code, r²SCAN+rVV10+SOC single point with density of states (6 atoms, 128 k-points, 1,024-point k-mesh for the density of states): 31 s on 16 vCPUs (AMD EPYC).", "Our DFT code, r²SCAN+rVV10+SOC single point with band energies (6 atoms, 128 k-points, bands at 13 k-points): 10 s on 16 vCPUs (AMD EPYC).", "Together these used 24 vCPU-minutes."]}}